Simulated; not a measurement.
{"formula": "Ba8RhPd5", "space_group": "I-4", "property": "Bader charges", "method": {"name": "r²SCAN, with Bader's analysis of the density", "program": "our DFT code", "known_error": "In our tests on over 100 crystals, our DFT code's and VASP's mean charges of an element differed by 0.01 e in the median, and by about 0.3 e at most, in perchlorates, where our DFT code's match a calculation with all the electrons."}, "notes": ["A Bader charge is not an oxidation state: in a salt it's usually smaller, and in an alloy it also counts how the atoms share the space.", "Our own script averages the atoms' charges, and gives any maximum of the density on a bond between two like atoms of a non-metal or metalloid to those atoms.", "Electrons between the atoms, as in an electride, count as an atom's unless the density has a maximum there."], "values": {"mean_charges_e": {"Ba": 1.1, "Rh": -1.68, "Pd": -1.43}, "mean_basin_volumes_Å3": {"Ba": 29.5, "Rh": 37.8, "Pd": 37.9}}, "structure": {"cell": {"a": 9.717, "c": 9.823}, "sites": [["Ba", "8g", 0.0588, 0.3047, 0.9391], ["Ba", "8g", 0.0637, 0.1855, 0.3097], ["Rh", "2a", 0, 0, 0], ["Pd", "2c", 0, 0.5, 0.25], ["Pd", "8g", 0.1222, 0.2473, 0.624]], "relaxed_in": "r²SCAN", "starting_structure": "a calculated one from the Alexandria database"}, "ground_state": {"method": "r²SCAN", "program": "our DFT code", "energy_above_hull_meV_per_atom": 33, "magnetic_order": "none"}, "run_times": {"this_property": ["Our DFT code, r²SCAN single point with Bader charges (14 atoms, 192 k-points): 31 s on 16 vCPUs (Intel Xeon)."]}}